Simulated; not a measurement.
{"material": "amorphous InGaZnO₄", "defect": "Se in place of Ga", "method": "These results are calculated by density functional theory, in the hybrid HSE06 unless a key names another functional. The film is modelled by 6 periodic cells, with no surface, which were chosen from 8 for a low energy and a wide gap. First the learned potential PET-MAD-S 1.6 quenched them from the melt at about 60 K/ps, with springs to keep hot anions from pairing. r²SCAN then aged each by keeping whichever of over 100 local disturbances lowered it, and r²SCAN+rVV10 relaxed it to zero stress. Plain r²SCAN then relaxed its atoms once more. Each site is a random Ga atom of a cell. The film only relaxes about the defect, and isn't melted or annealed with it, so an impurity that was there during growth may be bonded otherwise. Our plane-wave PAW DFT code relaxed each charge at fixed volume and spin, first in r²SCAN (500 eV) from distorted starts and from the neighbouring charges' structures, and then in HSE06 (450 eV) from the best of those, and at some sites also from the bond that two holes make in the cell with nothing added, at the k-point (¼, ¼, ¼), with Γ too for the band edges. Spin–orbit coupling and zero-point motion are left out. Charged cells have Kumagai and Oba's correction, and vertical levels that of Gake et al., both in our own code, with the film's dielectric constants from perturbation theory in r²SCAN, at Γ in one to three of its cells. A carrier that is trapped away from the defect gets a point charge of its own, even in a neutral cell. Where such a neutral has one pair and no spin, the defect's point charge is shifted by the dipole of the ions' moves. With a distant carrier the correction is rough, and can be off by more than the error stated below.", "known_error": "In our tests, mostly on vacancies, H and main-group guests in oxides and nitrides, a site's thermodynamic level in HSE06 moved by 0.05 eV in VASP at the same structures (root mean square), by 0.2 in a cell four times as large, and by 0.2 with 60% more starts, which moved a mean of six sites by 0.1. Most hardly moved, and a few by 1 eV or more. Those starts moved HSE06's vertical levels by 0.4 eV, and formation energies in both HSE06 and r²SCAN by 0.2, apart from two sites in Si₃N₄. Where we compared them, HSE06's gaps of such cells lay from about 1.5 eV under measured ones (SiO₂ and AlN) to about 1 over (Nb₂O₅), so whether a level near an edge is in a real film's gap isn't settled.", "check_against_measurements": "In HSE06, eleven vertical levels in amorphous oxides were 0.9 eV from measured absorption, photoemission and detrapping energies (root mean square), which misses our bar of 0.6, though an absorption also has the attraction that these leave out. The error in a change was 1.2 eV, against 2.1 for predicting none. HSE06's thermodynamic levels in two silicate glasses failed against redox potentials in melts: under 80% of pairs were in order, and changes were worse than predicting none. A melt compensates each charge and these cells don't, and the errors follow the defect's charge, by about 1 eV for each unit.", "definitions": "A level is the Fermi level at which two relaxed charges are equal in energy, whatever barrier lies between them. A vertical level keeps the atoms of its first charge, and has no attraction between electron and hole. Each method's edges are its own highest filled and lowest empty levels of the same cell with nothing added. They can be tail states, and they and the film's own traps can lie on the miscoordinated atoms that a fast quench leaves. U is the level at which a charge gains an electron less that at which it loses one. It is given only at sites where every carrier is on or beside the defect, and the spin on the Se changes in both steps with no bond between anions made or broken, so its mean needn't be the difference of the mean levels. A carrier counts as spread if under about half of it lies in a sphere of 15 atoms' volume. So small a cell can't hold a shallow, hydrogen-like state. A state with no unpaired electron is spin-restricted. Each method has its own state of each charge, which is the lowest that it found before any correction, except that one with a spread carrier has to be 0.7 eV lower to count, and one with a carrier trapped elsewhere 0.5 eV. Charges that weren't tried can be lower, as the film itself can trap further carriers. A bond is any contact within 0.45 Å of the covalent radii's sum that no third atom bridges at over 80°. But two cations, or two anions, that have two N or O neighbours in common count as bonded only if they share a filled orbital near the gap. Formation energies have the Fermi level at the method's own valence edge, and exchange atoms with trigonal Se and α-Ga. They leave out what the glass itself gained, where undoing the defect shows a gain. If the Se held all the change, its formal valence would be the charge plus 3. An atom's spin or share is that in its Voronoi cell. Where a state lists contacts between the film's cations, two that have an N or O neighbour in common appear only if they share a filled orbital near the gap. A real bond can be missing from that list.", "charges_tried": ["+3", "+2", "+1", "0"], "site": "5 of 6", "place_angstrom": [7.53, 7.0, 7.79], "bonds_of_the_Ga_that_was_there_in_r2scan": "O at 1.80, O at 1.82, O at 1.84, O at 1.89 Å", "the_host_cells_atoms_by_number_of_bonds_in_r2scan": {"Ga": {"4": 8, "5": 6, "6": 1}, "In": {"5": 9, "6": 6}, "O": {"3": 26, "4": 33, "5": 1}, "Zn": {"4": 9, "5": 6}}, "structure_before_relaxing_made_from_the_r2scan_host": {"lattice_angstrom": [[10.6, -0.059, 0.395], [-0.066, 11.175, 0.141], [0.393, 0.138, 10.858]], "positions_angstrom": {"Ga1": [1.38, 1.58, 4.5], "Ga2": [9.62, 3.79, 11.62], "Ga3": [6.83, 8.03, 1.94], "Ga4": [9.24, 5.79, 5.77], "Ga5": [1.79, 3.6, 10.09], "Ga6": [7.7, 9.01, 9.91], "Ga7": [8.9, 9.95, 2.84], "Ga8": [10.63, 9.94, 10.48], "Ga9": [6.16, 10.02, 4.34], "Ga10": [10.18, 0.3, 7.82], "Ga11": [4.55, 5.73, 8.02], "Ga12": [0.6, 0.94, 1.08], "Ga13": [3.79, 7.86, 2.95], "Ga14": [2.96, 10.73, 3.1], "In15": [4.74, 8.88, 8.29], "In16": [4.04, 1.18, 6.01], "In17": [5.61, 6.95, 5.17], "In18": [6.97, 5.19, 2.85], "In19": [2.23, 6.42, 6.03], "In20": [8.05, 1.34, 9.71], "In21": [6.56, 4.03, 5.97], "In22": [4.73, 2.64, 8.94], "In23": [10.04, 5.07, 8.82], "In24": [2.7, 0.05, 8.93], "In25": [8.59, 1.82, 3.44], "In26": [10.65, 8.45, 7.77], "In27": [0.81, 7.82, 3.64], "In28": [9.82, 7.12, 0.9], "In29": [0.23, 4.5, 3.02], "O30": [0.6, 2.84, 11.37], "O31": [8.21, 6.08, 9.19], "O32": [2.21, 4.14, 2.46], "O33": [0.51, 6.43, 2.05], "O34": [2.48, 11.25, 4.87], "O35": [0.88, 3.6, 8.49], "O36": [1.32, 8.24, 10.39], "O37": [10.33, 5.34, 10.89], "O38": [8.12, 6.76, 2.06], "O39": [5.58, 7.15, 3.04], "O40": [2.74, 2.77, 5.14], "O41": [0.54, 1.57, 6.31], "O42": [2.83, 6.67, 3.99], "O43": [5.39, 4.55, 9.18], "O44": [3.86, 10.44, 7.25], "O45": [8.47, 1.33, 7.61], "O46": [1.84, 1.09, 2.49], "O47": [6.68, 8.7, 5.5], "O48": [3.15, 2.37, 10.46], "O49": [8.86, 3.96, 2.55], "O50": [7.97, 11.05, 4.67], "O51": [1.2, -0.35, -0.07], "O52": [6.78, 8.56, 8.34], "O53": [3.13, 1.77, 7.86], "O54": [9.65, 8.81, 4.06], "O55": [5.58, 0.54, 4.77], "O56": [8.51, 3.34, 10.25], "O57": [6.19, 5.92, 7.02], "O58": [2.16, 9.14, 2.52], "O59": [5.65, 2.38, 6.96], "O60": [4.06, 10.01, 10.06], "O61": [4.07, 7.58, 6.56], "O62": [4.29, 9.35, 4.07], "O63": [10.51, 2.56, 4.36], "O64": [3.48, 7.29, 1.2], "O65": [7.12, 10.67, 10.28], "O66": [7.86, 2.65, 5.19], "O67": [10.95, 5.73, 5.14], "O68": [5.98, 4.92, 0.96], "O69": [9.68, 0.44, 2.34], "O70": [9.35, 9.18, 1.2], "O71": [4.34, 11.2, 1.99], "O72": [1.4, 8.38, 5.66], "O73": [4.21, 7.08, 9.25], "O74": [0.95, 6.62, 7.83], "O75": [9.0, 7.33, 6.73], "O76": [7.11, 1.85, 1.99], "O77": [5.32, 4.84, 4.45], "O78": [6.61, 8.07, 11.09], "O79": [1.01, 10.21, 8.31], "O80": [9.51, 10.02, 7.08], "O81": [9.87, 11.61, 9.85], "O82": [7.02, 9.69, 2.68], "O83": [9.47, 8.56, 9.65], "O84": [2.6, 5.19, 10.42], "O85": [4.55, 2.83, 2.53], "O86": [6.02, 1.85, 10.33], "O87": [9.13, 4.42, 7.02], "O88": [7.72, 5.6, 4.8], "O89": [3.25, 4.88, 7.04], "Zn90": [2.38, 8.95, 0.52], "Zn91": [7.26, 0.97, 6.08], "Zn92": [7.14, 4.77, 10.0], "Zn93": [3.66, 4.05, 3.83], "Zn94": [3.07, 9.4, 5.75], "Zn95": [8.57, 9.28, 5.63], "Zn96": [1.99, 3.18, 6.99], "Zn97": [5.28, 6.62, 10.97], "Zn98": [5.12, -0.26, 0.12], "Zn99": [5.55, 1.21, 2.92], "Zn100": [2.28, 5.76, 1.36], "Zn101": [5.82, 2.95, 1.01], "Zn102": [2.97, 2.49, 1.53], "Zn103": [9.54, 2.65, 6.36], "Zn104": [2.14, 6.77, 9.43], "Se105": [7.53, 7.0, 7.79]}}, "gap_in_hse06_ev": 2.5, "gap_in_r2scan_ev": 1.34, "levels": [{"charges": "+3/+2", "above_valence_edge_in_hse06_ev": 0.81, "below_conduction_edge_in_hse06_ev": 1.69, "above_valence_edge_in_r2scan_ev": -0.36, "notes_on_hse06": ["Here a carrier lies mainly on the film's atoms beyond the defect's first neighbours at charge +3 and +2, in a trap that the film has anyway or that the defect made."]}, {"charges": "+2/+1", "above_valence_edge_in_hse06_ev": 0.51, "below_conduction_edge_in_hse06_ev": 1.99, "above_valence_edge_in_r2scan_ev": -0.17, "notes_on_hse06": ["Here a carrier lies mainly on the film's atoms beyond the defect's first neighbours at charge +2, in a trap that the film has anyway or that the defect made."]}, {"charges": "+1/0", "above_valence_edge_in_hse06_ev": 2.92, "below_conduction_edge_in_hse06_ev": -0.41, "above_valence_edge_in_r2scan_ev": 1.97, "notes_on_hse06": ["Here it lies above the conduction edge, so charge 0 is at best metastable."]}, {"charges": "+3/+1", "above_valence_edge_in_hse06_ev": 0.66, "below_conduction_edge_in_hse06_ev": 1.84, "above_valence_edge_in_r2scan_ev": -0.26, "notes_on_hse06": ["Here a carrier lies mainly on the film's atoms beyond the defect's first neighbours at charge +3, in a trap that the film has anyway or that the defect made."]}], "vertical_levels": [{"from_charge": "0", "to_charge": "+1", "above_valence_edge_in_hse06_ev": 0.83, "below_conduction_edge_in_hse06_ev": 1.68}], "states_in_hse06": [{"charge": "+3", "unpaired_electrons": 0, "carriers": "some trapped elsewhere in the film", "lowest_of_the_charges_tried_at_fermi_levels": "below 0.66 eV", "formation_energy_in_r2scan_ev": 4.34, "correction_included_in_hse06_ev": 1.17, "bonds_of_the_added_Se": "O at 1.69, O at 1.73, O at 1.77 Å", "new_bonds_between_anions": ["O50–O55 at 1.45 Å"], "trapped_pairs": [{"what": "two holes, in a new bond", "mainly_on": [{"atom": "O50", "from_the_added_atom_angstrom": 4.8, "bonds": "O at 1.45, Ga at 1.90, Zn at 1.96 Å"}, {"atom": "O55", "from_the_added_atom_angstrom": 6.1, "bonds": "O at 1.45, Zn at 1.99, In at 2.15 Å"}]}], "other_minima": [{"uncorrected_energy_over_this_in_hse06_ev": 0.46, "unpaired_electrons": 2}, {"uncorrected_energy_over_this_in_hse06_ev": 0.63, "unpaired_electrons": 2}, {"uncorrected_energy_over_this_in_hse06_ev": 1.84, "unpaired_electrons": 0}], "unpaired_electrons_tried_in_either_method": [0, 2], "starts": {"HSE06": 4, "r²SCAN": 16}, "largest_force_ev_per_angstrom": 0.029, "relaxed_positions_of_atoms_that_moved_over_0.15_angstrom": {"Ga9": [5.97, 9.47, 4.37], "Ga11": [4.39, 5.5, 8.09], "In17": [5.23, 6.64, 5.14], "In18": [7.08, 5.31, 2.81], "In20": [8.1, 1.36, 9.9], "In21": [6.48, 3.79, 5.72], "In25": [8.66, 2.12, 3.35], "In27": [0.67, 7.92, 3.65], "O31": [8.02, 6.23, 9.01], "O35": [0.79, 3.47, 8.54], "O37": [10.16, 5.45, 10.83], "O38": [8.19, 6.92, 2.18], "O39": [5.6, 7.36, 3.09], "O42": [3.2, 6.53, 4.2], "O43": [5.32, 4.44, 9.27], "O45": [8.58, 1.44, 7.8], "O47": [6.7, 8.28, 5.53], "O49": [8.94, 4.09, 2.5], "O50": [6.36, 11.05, 5.34], "O54": [9.56, 8.98, 4.16], "O55": [5.55, 0.82, 4.53], "O57": [5.62, 5.36, 6.73], "O59": [5.66, 2.22, 6.96], "O61": [3.94, 7.67, 6.61], "O65": [7.07, 10.68, 10.08], "O66": [7.92, 2.37, 5.24], "O69": [9.69, 0.47, 2.59], "O71": [4.35, 10.88, 1.92], "O76": [7.26, 1.85, 1.86], "O77": [5.46, 4.66, 4.09], "O82": [7.06, 9.77, 2.86], "O84": [2.46, 5.17, 10.34], "O85": [4.56, 2.56, 2.42], "O88": [7.79, 5.37, 4.84], "O89": [2.91, 4.9, 7.19], "Zn91": [7.22, 1.0, 6.59], "Zn93": [3.74, 3.86, 3.7], "Zn95": [8.47, 9.1, 5.73], "Zn98": [5.08, -0.33, -0.02], "Zn99": [5.7, 0.93, 2.55], "Se105": [7.38, 6.97, 7.63]}}, {"charge": "+2", "unpaired_electrons": 1, "carriers": "some trapped elsewhere in the film", "formation_energy_in_r2scan_ev": 3.98, "correction_included_in_hse06_ev": 0.62, "bonds_of_the_added_Se": "O at 1.69, O at 1.73, O at 1.75 Å", "atoms_with_most_spin": [{"atom": "O50", "spin": 0.84, "from_the_added_atom_angstrom": 5.0, "bonds": "Zn at 2.02, Zn at 2.08, In at 2.44 Å"}, {"atom": "O55", "spin": 0.11, "from_the_added_atom_angstrom": 5.6, "bonds": "Ga at 1.86, Zn at 2.00, In at 2.17, Zn at 2.30 Å"}], "other_minima": [{"uncorrected_energy_over_this_in_hse06_ev": 1.89, "unpaired_electrons": 1, "carriers": "some spread over the cell"}], "unpaired_electrons_tried_in_either_method": [1], "starts": {"HSE06": 4, "r²SCAN": 19}, "largest_force_ev_per_angstrom": 0.021, "relaxed_positions_of_atoms_that_moved_over_0.15_angstrom": {"Ga6": [7.81, 9.04, 10.0], "Ga9": [5.9, 9.79, 4.37], "Ga11": [4.37, 5.51, 8.11], "In17": [5.32, 6.8, 5.15], "In21": [6.44, 3.92, 5.78], "In22": [4.8, 2.49, 8.91], "In25": [8.65, 2.0, 3.44], "In27": [0.65, 7.9, 3.63], "O31": [8.01, 6.23, 8.99], "O35": [0.8, 3.47, 8.52], "O37": [10.13, 5.44, 10.83], "O42": [3.21, 6.47, 4.2], "O47": [6.59, 8.57, 5.55], "O50": [8.04, 11.2, 4.91], "O54": [9.54, 8.93, 4.1], "O55": [5.72, 0.39, 4.7], "O57": [5.61, 5.49, 6.76], "O59": [5.68, 2.22, 6.89], "O61": [3.93, 7.68, 6.63], "O62": [4.14, 9.25, 4.09], "O71": [4.35, 10.98, 1.99], "O77": [5.45, 4.67, 4.12], "O82": [7.01, 9.74, 2.82], "O84": [2.47, 5.16, 10.32], "O85": [4.52, 2.64, 2.44], "O87": [9.27, 4.5, 7.08], "O89": [2.92, 4.87, 7.19], "Zn91": [7.25, 1.08, 6.27], "Zn93": [3.71, 3.96, 3.71], "Zn99": [5.61, 1.05, 2.81], "Se105": [7.41, 7.03, 7.63]}}, {"charge": "+1", "unpaired_electrons": 0, "carriers": "on or beside the defect", "lowest_of_the_charges_tried_at_fermi_levels": "above 0.66 eV", "formation_energy_in_r2scan_ev": 3.81, "correction_included_in_hse06_ev": 0.22, "bonds_of_the_added_Se": "O at 1.69, O at 1.72, O at 1.74 Å", "unpaired_electrons_tried_in_either_method": [0, 2], "starts": {"HSE06": 2, "r²SCAN": 19}, "largest_force_ev_per_angstrom": 0.027, "relaxed_positions_of_atoms_that_moved_over_0.15_angstrom": {"Ga6": [7.87, 9.05, 10.12], "Ga11": [4.42, 5.54, 8.07], "In21": [6.34, 3.87, 5.8], "In23": [10.19, 5.13, 8.8], "O31": [7.99, 6.28, 9.01], "O37": [10.1, 5.42, 10.83], "O43": [5.32, 4.43, 9.24], "O50": [7.88, 11.16, 4.82], "O52": [6.95, 8.61, 8.43], "O55": [5.45, 0.56, 4.62], "O57": [5.74, 5.51, 6.81], "O59": [5.67, 2.18, 6.92], "O70": [9.22, 9.18, 1.11], "O75": [9.0, 7.37, 6.92], "O77": [5.38, 4.69, 4.16], "O85": [4.51, 2.77, 2.34], "O87": [9.22, 4.51, 7.11], "O88": [7.63, 5.71, 4.87], "O89": [3.0, 4.87, 7.12], "Zn93": [3.66, 3.93, 3.7], "Zn95": [8.62, 9.49, 5.59], "Zn99": [5.52, 1.16, 2.78], "Se105": [7.45, 7.15, 7.67]}}, {"charge": "0", "unpaired_electrons": 1, "carriers": "on or beside the defect", "formation_energy_in_r2scan_ev": 5.78, "bonds_of_the_added_Se": "O at 1.74, O at 1.87, O at 1.90, In at 3.05 Å", "atoms_with_most_spin": [{"atom": "Se105", "spin": 0.54}, {"atom": "O52", "spin": 0.12, "from_the_added_atom_angstrom": 1.9, "bonds": "Se at 1.87, Ga at 1.90, In at 2.05 Å"}, {"atom": "O75", "spin": 0.12, "from_the_added_atom_angstrom": 1.9, "bonds": "Ga at 1.84, Se at 1.90, In at 2.17 Å"}], "other_minima": [{"uncorrected_energy_over_this_in_hse06_ev": 0.07, "unpaired_electrons": 1}], "unpaired_electrons_tried_in_either_method": [1], "starts": {"HSE06": 2, "r²SCAN": 16}, "largest_force_ev_per_angstrom": 0.045, "relaxed_positions_of_atoms_that_moved_over_0.15_angstrom": {"Ga3": [6.84, 8.02, 2.13], "Ga6": [7.77, 9.05, 10.14], "In17": [5.83, 6.99, 5.32], "In21": [6.39, 3.93, 5.85], "In23": [10.15, 5.22, 8.74], "In26": [10.79, 8.51, 7.77], "O31": [8.1, 6.31, 8.94], "O37": [10.1, 5.42, 10.8], "O38": [8.16, 6.79, 2.21], "O39": [5.6, 7.15, 3.22], "O47": [6.76, 8.83, 5.59], "O48": [3.07, 2.27, 10.36], "O50": [7.9, 11.2, 4.8], "O52": [6.63, 8.61, 8.69], "O55": [5.46, 0.6, 4.63], "O57": [5.88, 5.6, 6.89], "O59": [5.65, 2.23, 6.92], "O65": [7.23, 10.72, 10.52], "O68": [6.1, 5.0, 0.87], "O74": [1.07, 6.7, 7.88], "O75": [9.36, 7.22, 6.77], "O77": [5.4, 4.62, 4.19], "O78": [6.67, 8.1, 11.27], "O85": [4.51, 2.81, 2.27], "Zn92": [7.15, 4.86, 9.84], "Zn93": [3.68, 3.92, 3.7], "Zn95": [8.67, 9.52, 5.56], "Se105": [7.7, 7.45, 7.68]}}]}